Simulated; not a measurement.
{"formula": "VTe3", "space_group": "Cmcm", "property": "orbital make-up of the electronic states", "method": {"name": "r²SCAN+rVV10, with Löwdin's projections of the states", "program": "our DFT code", "known_error": "In our tests on 61 crystals, our DFT code and VASP agreed within 0.05 eV on a centre and 1 point on a share nine times in ten, but another choice of orbitals often changes a share by 10 to 60% of itself, and typically moves a centre by 0.1 eV, or by 0.3 for an early metal's d and 0.7 for a metal's p."}, "notes": ["Our DFT code projects the states on free atoms' orbitals, made orthogonal by Löwdin's method, and our own script averages over energy, so counts and shares are approximate.", "A shell's centre is the mean energy of the middle 80% of its filled states, over all its element's atoms, and its marks are the means around their 10% and 90% points. Its count includes its share of the bonds, so a formally empty shell has one too.", "Energies are from the Fermi level, and states are counted down to −17 eV. A shell may have gaps between its marks, so its centre is a mean and needn't be a level. Weight in a distant band can pull a mark far out, and the centre too.", "Densities of states are of both spins, and are converged to about 5%, except beside narrow peaks and in dips. Those at the Fermi level are averaged over about 0.1 eV, so beside a steep edge they take in its tail.", "The rest of the states lies in shells that aren't named, such as most elements' outer s, or in no orbital, as between the atoms. Most metals' empty p shells aren't projected on, so their neighbours' counts and shares take in part of that weight.", "These states are calculated without spin–orbit coupling, which would split Te 5p.", "The remaining notes are on the crystal's structure and ground state.", "r²SCAN+rVV10 can give a metal moments that are too large, or that the real one lacks, and can choose the wrong order."], "caution": "The crystal's structure or ground state is in some doubt; see the notes after the results.", "values": {"filled_shells": {"V 3d": {"electrons_per_atom": 4.0, "centre_eV": -1.74, "lower_mark_eV": -4.9, "upper_mark_eV": -0.4}, "Te 5s": {"electrons_per_atom": 1.9, "centre_eV": -11.36, "lower_mark_eV": -13.0, "upper_mark_eV": -6.9}, "Te 5p": {"electrons_per_atom": 4.2, "centre_eV": -3.11, "lower_mark_eV": -6.1, "upper_mark_eV": -0.9}}, "states_at_the_fermi_level_per_eV_per_atom": 0.38, "mean_states_per_eV_per_atom_in_ranges_from_the_fermi_level": {"−1.5 to 0 eV": 0.82, "−0.3 to 0 eV": 0.46, "0 to 0.3 eV": 0.4, "0 to 1.5 eV": 0.61}, "shares_at_the_fermi_level_percent": {"Te 5p": 51, "V 3d": 44, "Te 5s": 2, "the rest": 3}, "states_at_the_fermi_level_per_eV_per_atom_of_its_element": {"V 3d": 0.67, "Te 5s": 0.012, "Te 5p": 0.26}}, "structure": {"cell": {"a": 3.548, "b": 13.513, "c": 8.417}, "sites": [["V", "4c", 0, 0.2377, 0.25], ["Te", "4c", 0, 0.5885, 0.25], ["Te", "8f", 0, 0.1486, 0.5643]], "relaxed_in": "r²SCAN+rVV10", "starting_structure": "a calculated one from the Alexandria database"}, "ground_state": {"method": "r²SCAN+rVV10", "program": "our DFT code", "energy_above_hull_meV_per_atom": 162, "magnetic_order": "antiferromagnetic"}, "notes_on_the_results": {"notes": ["Within 1.5 eV of the Fermi level the density of states, per eV and atom and averaged over about 0.1 eV, is highest (1.20) at −1.10 eV. Within 1.5 eV of the Fermi level it is lowest (0.38) at the Fermi level.", "The remaining notes are on the crystal's structure and ground state.", "Another structure of this formula, one built by analogy with a form of CrTe₃, in space group P2_1/c, lies 105 meV per atom below the crystal.", "In its magnetic order, a distortion shifts atoms by up to 0.02 Å, which is averaged out in the structure that is given."]}, "run_times": {"this_property": ["Our DFT code, r²SCAN+rVV10 single point with density of states (16 atoms, 300 k-points, 1,444-point k-mesh for the density of states, spin-polarised): 2.3 min on 16 vCPUs (AMD EPYC)."]}}